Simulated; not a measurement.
{"title": "P(SiH₃)₃(g) + Cl* → P(SiH₃)₂* + SiH₃Cl(g), at a surface Sn atom next to Ge on Cl-covered Ge(001)-2×1", "sort": "exchange with a surface group", "process": "epitaxy on Ge from the vapour, or its doping, pretreatment or contamination", "equation": "P(SiH₃)₃(g) + Cl* → P(SiH₃)₂* + SiH₃Cl(g)", "surface": "Cl-covered Ge(001)-2×1: rows of dimers, eight to a cell. Each dangling bond bears Cl. The site is the two atoms of one dimer (Sn and Ge), which each bear Cl. The step takes place at the first of those two atoms. In the equation, * marks a group on the surface.", "molecules": ["trisilylphosphine"], "series": [{"series": "exchange with a surface group, as the reaction changes (crystal: Ge; face: (001)-2×1; cover of the other sites: Cl; at a surface Sn atom next to Ge)", "what_changes": "the reaction", "here": "P(SiH₃)₃(g) + Cl* → P(SiH₃)₂* + SiH₃Cl(g)"}, {"series": "exchange with a surface group, as the site's atoms change (reaction: P(SiH₃)₃(g) + Cl* → P(SiH₃)₂* + SiH₃Cl(g); crystal: Ge; face: (001)-2×1; cover of the other sites: Cl)", "what_changes": "the site's atoms", "here": "at a surface Sn atom next to Ge"}], "method": {"slab": "The slab has 7 atomic layers, and was built at the bulk's r²SCAN+rVV10 lattice constants. Its lowest two layers are held, as is the underside's ending of H. The top's reconstruction and cover were chosen, and weren't tested against others. For this record DFT relaxed all but the 64 held atoms of the slab's 160 (SnGe₁₁₁H₃₂Cl₁₆), in a periodic cell of 16.00 by 16.00 Å at 90° (2.56 nm²) that is 30 Å high.", "dft": "Plane-wave PAW DFT in our DFT code, with a cutoff of 510 eV (around which the plane waves fade out), the single k-point (0.25, 0.25), Gaussian smearing of 0.02 eV and a dipole correction. Each gas is one molecule in a box, at the same cutoff. Structures were converged on r²SCAN+rVV10's own forces, to 0.03 eV/Å unless a doubt says otherwise, by our optimiser, in which a learned potential only chooses the next point. Each energy is then a single point with a search for lower electronic states, magnetic ones included. The values in HSE06-D3(BJ), rev-vdW-DF2, RPBE and ωB97M-V are such single points on r²SCAN+rVV10's structures, and not those methods' own minima or saddles. RPBE has no dispersion term, so can put a state that dispersion binds, as it does a large adsorbed molecule, far too high.", "search": "Paths were searched with the potential PET-MAD (PET-MAD-S 1.6, learned from r²SCAN without spin), with D3(BJ) added. From 1 choice of reacting atoms it relaxed 112 poses with the bonds half made, tried to climb from 18 of them to saddles, and drove the bonds from 10 other starts, and found 8 paths, repeats included. 2 of the lowest paths were then tried in DFT. The record gives one that runs downhill from the gas if there is one, and otherwise the lowest, preferring those without side reactions. Each saddle has a negative curvature in DFT, and was followed down on both sides. A lower path, or another reaction altogether, may exist. Any barrier between the gas and the path's start wasn't searched for in DFT.", "clusters": "A value “on a cluster” is the slab's in ωB97M-V, plus the named method's less ωB97M-V's on H18ClGe3PSi3Sn, which is cut from each structure around the reacting atoms, with H on its 9 cut bonds. A gas is its own cluster. Those runs are our DFT code's, all-electron and scalar-relativistic, with the functionals in x2c-TZVPPall with added diffuse functions, and with no counterpoise correction. CCSD(T) is on restricted Hartree–Fock orbitals, with a frozen core and frozen natural orbitals, in x2c-TZVPPall, and MP2 adds the step to x2c-QZVPPall with diffuse functions, without extrapolating. Whatever the cluster leaves out, such as most of a molecule's binding by dispersion, stays the hybrid's. As a test of the cut, the change from r²SCAN+rVV10 to ωB97M-V in the barrier differs by 0.03 eV between cluster and slab, or 4% of that value.", "zero_point_terms": "They are harmonic, from the vibrations of 18 atoms at and around the reacting bonds, with all the others held. Each is for r²SCAN+rVV10's own states, and needn't suit a method whose value is between others.", "warnings": "The optimiser's points go through the program's interface for dynamics, which can warn of a trajectory's energy whenever the search jumps to an unrelated structure. A real change of electronic state at a given structure shows against its single point, and is then listed as a doubt."}, "known_errors": ["This sort of step hasn't been checked against measurements. Where 17 of our saddles' energies from the gas were set against experiments, mostly for small molecules on silicon and metals, r²SCAN+rVV10 was off by 0.38 eV on average (70% of their mean size), and too low in 16. On the same structures the error was 0.30 eV (55%) in rev-vdW-DF2, 0.28 eV (51%) in RPBE.", "In 94 random steps of this kind, a second search with two to four times the tries found a path more than 0.1 eV lower, or one with no barrier, in 6, where barriers averaged 1.0 eV. Six slower ones hadn't ended, and neither search can find a mechanism that wasn't among its routes.", "On our structures, mostly of non-metals, VASP's single points repeated 133 of r²SCAN+rVV10's barriers to 0.008 eV on average (1% of their mean size), and 159 reaction energies to 0.012 eV (1%). A finer k-mesh moved such values by under 0.01 eV on average (under 1%), and by 0.17 eV at most.", "Energies are electronic ones, extrapolated to no smearing, with no zero-point, thermal or entropy terms and no spin–orbit coupling. They hold for this slab and coverage, and the slab's size wasn't varied for this case."], "reacting_bonds": {"site_and_mechanism": "the two bonds swap partners", "bonds_to_form": ["P161–Sn11", "Si162–Cl159"], "bonds_to_break": ["P161–Si162", "Sn11–Cl159"]}, "outcome": "One saddle was found on the path.", "values": [{"quantity": "barrier", "definition": "The energy of the saddle less that of the path's start.", "eV": {"r²SCAN+rVV10": 0.75, "CCSD(T) on a cluster": 0.73, "HSE06-D3(BJ)": 0.72, "rev-vdW-DF2": 0.75, "RPBE": 0.82, "ωB97M-V": 0.71}, "agreement": "The slab's 4 methods with dispersion span 0.04 eV, or 5% of r²SCAN+rVV10's value.", "zero_point_term_to_add_eV": {"r²SCAN+rVV10": -0.01}}, {"quantity": "saddle's energy from the gas", "definition": "The energy of the saddle less that of the reactants apart. It's negative where the saddle lies below the gas's level.", "eV": {"r²SCAN+rVV10": 0.2, "CCSD(T) on a cluster": 0.06, "HSE06-D3(BJ)": -0.06, "rev-vdW-DF2": 0.2, "RPBE": 1.92, "ωB97M-V": 0.05}, "agreement": "The slab's 4 methods with dispersion disagree on the sign, and span 0.26 eV, or 130% of r²SCAN+rVV10's value. RPBE, without dispersion, has the same sign as r²SCAN+rVV10.", "zero_point_term_to_add_eV": {"r²SCAN+rVV10": 0.06}}, {"quantity": "reverse barrier", "definition": "The energy of the saddle less that of the path's end.", "eV": {"r²SCAN+rVV10": 0.73, "CCSD(T) on a cluster": 0.98, "HSE06-D3(BJ)": 0.72, "rev-vdW-DF2": 0.67, "RPBE": 0.55, "ωB97M-V": 0.96}, "agreement": "The slab's 4 methods with dispersion span 0.29 eV, or 40% of r²SCAN+rVV10's value.", "zero_point_term_to_add_eV": {"r²SCAN+rVV10": -0.04}}, {"quantity": "largest rise", "definition": "Each method's own largest rise from one state to a later one, between the reactants and the products, among the states that it calculated. In r²SCAN+rVV10 it's from the path's start to the saddle.", "eV": {"r²SCAN+rVV10": 0.75, "CCSD(T) on a cluster": 0.73, "HSE06-D3(BJ)": 0.72, "rev-vdW-DF2": 0.75, "RPBE": 1.92, "ωB97M-V": 0.71}, "agreement": "The slab's 4 methods with dispersion span 0.04 eV, or 5% of r²SCAN+rVV10's value.", "zero_point_term_to_add_eV": {"r²SCAN+rVV10": -0.01}}, {"quantity": "adsorption energy", "definition": "The energy of the path's start less that of the reactants apart. It's negative where the gas binds, before it reacts. Only places near the reacting sites were searched.", "eV": {"r²SCAN+rVV10": -0.55, "CCSD(T) on a cluster": -0.67, "HSE06-D3(BJ)": -0.78, "rev-vdW-DF2": -0.55, "RPBE": 1.1, "ωB97M-V": -0.66}, "agreement": "The slab's 4 methods with dispersion agree on the sign, and span 0.23 eV, or 42% of r²SCAN+rVV10's value. RPBE, without dispersion, has the opposite sign to r²SCAN+rVV10.", "zero_point_term_to_add_eV": {"r²SCAN+rVV10": 0.07}}, {"quantity": "reaction energy", "definition": "The energy of the products apart less that of the reactants apart. It's negative where the step releases energy. The surface after was relaxed from this path's end, and may not be in its lowest form.", "eV": {"r²SCAN+rVV10": -0.44, "CCSD(T) on a cluster": -0.69, "HSE06-D3(BJ)": -0.61, "rev-vdW-DF2": -0.46, "RPBE": 0.31, "ωB97M-V": -0.65}, "agreement": "The slab's 4 methods with dispersion agree on the sign, and span 0.21 eV, or 48% of r²SCAN+rVV10's value. RPBE, without dispersion, has the opposite sign to r²SCAN+rVV10.", "zero_point_term_to_add_eV": {"r²SCAN+rVV10": 0.05}}, {"quantity": "reaction energy to the lowest product found", "definition": "The same equation's energy, to the lowest product of a separate search over sites and conformers, which a learned potential proposed and DFT relaxed. No path to that product was calculated. This case's series take this value. In it Sn11 is bonded to P161, Ge27, Ge23 and Ge12; P161 is bonded to Si166, Si170 and Sn11.", "eV": {"r²SCAN+rVV10": -0.53, "HSE06-D3(BJ)": -0.68, "rev-vdW-DF2": -0.55, "RPBE": 0.07, "ωB97M-V": -0.67}, "agreement": "The slab's 4 methods with dispersion agree on the sign, and span 0.15 eV, or 28% of r²SCAN+rVV10's value. RPBE, without dispersion, has the opposite sign to r²SCAN+rVV10."}, {"quantity": "reaction energy before anything leaves", "definition": "The energy of the path's end less that of the reactants apart.", "eV": {"r²SCAN+rVV10": -0.53, "CCSD(T) on a cluster": -0.92, "HSE06-D3(BJ)": -0.78, "rev-vdW-DF2": -0.47, "RPBE": 1.37, "ωB97M-V": -0.91}, "agreement": "The slab's 4 methods with dispersion agree on the sign, and span 0.44 eV, or 83% of r²SCAN+rVV10's value. RPBE, without dispersion, has the opposite sign to r²SCAN+rVV10.", "zero_point_term_to_add_eV": {"r²SCAN+rVV10": 0.09}}, {"quantity": "desorption energy of what leaves", "definition": "The energy of the products apart less that of the path's end. It includes the surface's relaxation afterwards, and no barrier to it was searched for.", "eV": {"r²SCAN+rVV10": 0.09, "CCSD(T) on a cluster": 0.23, "HSE06-D3(BJ)": 0.16, "rev-vdW-DF2": 0.01, "RPBE": -1.05, "ωB97M-V": 0.26}, "agreement": "The slab's 4 methods with dispersion agree on the sign, and span 0.25 eV. RPBE, without dispersion, has the opposite sign to r²SCAN+rVV10.", "zero_point_term_to_add_eV": {"r²SCAN+rVV10": -0.05}}], "rate_constants": {"about": "log₁₀ of rates in s⁻¹ over one saddle at one site, by harmonic transition-state theory. Each takes its method's energies, and r²SCAN+rVV10's quantum vibrations of the atoms that the zero-point terms cover, with those under 50 cm⁻¹ raised to that. The spread is that of the methods with dispersion. It isn't the whole error, since tunnelling, other paths, anharmonic motion and the other atoms' entropy are left out. None is given where a barrier is too low for the theory, or from a molecule that the method binds by under 3kT. They haven't been checked against measurements, and aren't rates of growth or etching.", "tables": [{"of": "From the gas over the saddle. It's for a free site and an ideal gas at 1 Torr, and holds while adsorbed molecules mostly desorb again. None is given where they would mostly fill the site.", "rates": [{"celsius": 300, "log10_per_second": {"r²SCAN+rVV10": -3.5, "CCSD(T) on a cluster": -2.3, "HSE06-D3(BJ)": -1.2, "rev-vdW-DF2": -3.5, "RPBE": -18.6, "ωB97M-V": -2.2}, "spread_in_decades": 2.3}, {"celsius": 400, "log10_per_second": {"r²SCAN+rVV10": -3.1, "CCSD(T) on a cluster": -2.0, "HSE06-D3(BJ)": -1.2, "rev-vdW-DF2": -3.1, "RPBE": -15.9, "ωB97M-V": -1.9}, "spread_in_decades": 1.9}, {"celsius": 500, "log10_per_second": {"r²SCAN+rVV10": -2.8, "CCSD(T) on a cluster": -1.9, "HSE06-D3(BJ)": -1.1, "rev-vdW-DF2": -2.8, "RPBE": -14.0, "ωB97M-V": -1.8}, "spread_in_decades": 1.7}]}, {"of": "From the path's start over the saddle. The molecule can desorb instead, so this doesn't rank gases by how readily they react.", "rates": [{"celsius": 300, "log10_per_second": {"r²SCAN+rVV10": 5.8, "CCSD(T) on a cluster": 5.9, "HSE06-D3(BJ)": 6.0, "rev-vdW-DF2": 5.8, "RPBE": null, "ωB97M-V": 6.1}, "spread_in_decades": 0.3}, {"celsius": 400, "log10_per_second": {"r²SCAN+rVV10": 6.7, "CCSD(T) on a cluster": 6.9, "HSE06-D3(BJ)": 7.0, "rev-vdW-DF2": 6.8, "RPBE": null, "ωB97M-V": 7.0}, "spread_in_decades": 0.3}, {"celsius": 500, "log10_per_second": {"r²SCAN+rVV10": 7.5, "CCSD(T) on a cluster": 7.6, "HSE06-D3(BJ)": 7.7, "rev-vdW-DF2": 7.5, "RPBE": null, "ωB97M-V": 7.7}, "spread_in_decades": 0.2}]}, {"of": "Backwards from the path's end over the saddle. The molecule can desorb instead, so this doesn't rank gases by how readily they react.", "rates": [{"celsius": 300, "log10_per_second": {"r²SCAN+rVV10": null, "CCSD(T) on a cluster": 4.4, "HSE06-D3(BJ)": null, "rev-vdW-DF2": null, "RPBE": null, "ωB97M-V": 4.6}}, {"celsius": 400, "log10_per_second": {"r²SCAN+rVV10": null, "CCSD(T) on a cluster": 5.6, "HSE06-D3(BJ)": null, "rev-vdW-DF2": null, "RPBE": null, "ωB97M-V": 5.8}}, {"celsius": 500, "log10_per_second": {"r²SCAN+rVV10": null, "CCSD(T) on a cluster": null, "HSE06-D3(BJ)": null, "rev-vdW-DF2": null, "RPBE": null, "ωB97M-V": 6.7}}]}]}, "states": {"about": "All of these are r²SCAN+rVV10's, unless a key names another method. An atom's number is its place in the cell, and a bonded neighbour is any atom within about 1.3 times the sum of the covalent radii, which at a saddle can be a mere contact. Energies count from the surface before the step, with any arriving gas far away. An imaginary wavenumber is from DFT's curvature along a direction that the optimiser's model gave, so its size is a lower limit. Stiff vibrations are the harmonic ones above 1300 cm⁻¹, of the atoms around the reacting bonds alone. Bader's charges are left out where their basins were doubtful, and on a slab with covalent bonds between like atoms, where their signs can mislead. Löwdin's are on another scale, and are too positive by the electrons that their orbitals miss, as their mean shows. A slab's gap and edges are those of the whole thin slab at its k-points, surface states and underside included, so they aren't the material's own. Those points omit Γ, so they can overstate even the slab's gap, and serve only to compare states. Where a molecule has no bound empty level, its LUMO is a state of its box. The dipole is the whole cell's, and is positive where its positive end is on top.", "in_order": [{"state": "the surface before the step", "is": "a minimum", "lengths_Å": {"Sn11–Cl159": 2.33}, "bonded_neighbours_Å": {"Sn11": "Cl159 2.33, Ge23 2.62, Ge27 2.62, Ge12 2.69", "Cl159": "Sn11 2.33"}, "loewdin_charges_e": {"Sn11": 0.58, "Cl159": -0.26, "mean of all atoms": 0.03}, "gap_eV": {"r²SCAN+rVV10": 1.75, "HSE06-D3(BJ)": 2.15}, "band_edges_from_the_vacuum_eV": {"r²SCAN+rVV10": {"highest_filled": -6.61, "lowest_empty": -4.86}, "HSE06-D3(BJ)": {"highest_filled": -6.87, "lowest_empty": -4.72}}, "dipole_e_Å": -2.07}, {"state": "the arriving gas", "is": "a molecule of Si₃PH₉", "lengths_Å": {"P161–Si162": 2.25}, "bonded_neighbours_Å": {"P161": "Si162 2.25, Si170 2.25, Si166 2.25", "Si162": "H165 1.48, H163 1.48, H164 1.49, P161 2.25"}, "loewdin_charges_e": {"P161": -0.25, "Si162": 0.53, "mean of all atoms": 0.05}, "homo_lumo_gap_eV": {"r²SCAN+rVV10": 5.89, "HSE06-D3(BJ)": 6.32}}, {"state": "the path's start", "is": "a minimum", "energy_eV": -0.55, "lengths_Å": {"P161–Sn11": 2.67, "Si162–Cl159": 3.24, "P161–Si162": 2.27, "Sn11–Cl159": 2.52}, "bonded_neighbours_Å": {"Sn11": "Cl159 2.52, Ge23 2.62, Ge27 2.63, Ge12 2.76, P161 2.67", "Cl159": "Sn11 2.52", "P161": "Si162 2.27, Si166 2.27, Si170 2.27, Sn11 2.67", "Si162": "H164 1.47, H163 1.47, H165 1.49, P161 2.27"}, "loewdin_charges_e": {"Sn11": 0.5, "Cl159": -0.41, "P161": -0.12, "Si162": 0.56, "mean of all atoms": 0.03}, "gap_eV": {"r²SCAN+rVV10": 1.65, "HSE06-D3(BJ)": 2.04}, "dipole_e_Å": -1.14}, {"state": "the saddle", "is": "a saddle", "energy_eV": 0.2, "lengths_Å": {"P161–Sn11": 2.55, "Si162–Cl159": 2.31, "P161–Si162": 2.48, "Sn11–Cl159": 3.6}, "angles_deg": {"Si162–P161–Sn11": 124, "Cl159–Sn11–P161": 59, "P161–Si162–Cl159": 82, "Sn11–Cl159–Si162": 95}, "imaginary_wavenumber_per_cm": 168, "bonded_neighbours_Å": {"Sn11": "P161 2.55, Ge27 2.63, Ge23 2.65, Ge12 2.70", "Cl159": "Si162 2.31", "P161": "Si170 2.26, Si166 2.27, Si162 2.48, Sn11 2.55", "Si162": "H164 1.48, H163 1.48, H165 1.51, Cl159 2.31, P161 2.48"}, "loewdin_charges_e": {"Sn11": 0.35, "Cl159": -0.37, "P161": -0.11, "Si162": 0.63, "mean of all atoms": 0.03}, "gap_eV": {"r²SCAN+rVV10": 1.72, "HSE06-D3(BJ)": 2.12}, "dipole_e_Å": -1.46}, {"state": "the path's end", "is": "a minimum", "energy_eV": -0.53, "lengths_Å": {"P161–Sn11": 2.51, "Si162–Cl159": 2.09, "P161–Si162": 3.92, "Sn11–Cl159": 3.73}, "bonded_neighbours_Å": {"Sn11": "P161 2.51, Ge23 2.63, Ge27 2.65, Ge12 2.69", "Cl159": "Si162 2.09", "P161": "Si170 2.27, Si166 2.27, Sn11 2.51", "Si162": "H163 1.47, H165 1.48, H164 1.48, Cl159 2.09"}, "loewdin_charges_e": {"Sn11": 0.39, "Cl159": -0.27, "P161": -0.23, "Si162": 0.75, "mean of all atoms": 0.03}, "gap_eV": {"r²SCAN+rVV10": 1.74, "HSE06-D3(BJ)": 2.14}, "dipole_e_Å": -1.46}, {"state": "the surface after the step", "is": "a minimum", "lengths_Å": {"P161–Sn11": 2.51}, "stiff_vibrations_per_cm": [2209, 2221, 2235, 2249, 2252, 2257], "bonded_neighbours_Å": {"Sn11": "P161 2.51, Ge27 2.65, Ge23 2.65, Ge12 2.70", "P161": "Si170 2.28, Si166 2.28, Sn11 2.51"}, "loewdin_charges_e": {"Sn11": 0.38, "P161": -0.23, "mean of all atoms": 0.03}, "gap_eV": {"r²SCAN+rVV10": 1.74, "HSE06-D3(BJ)": 2.14}, "band_edges_from_the_vacuum_eV": {"r²SCAN+rVV10": {"highest_filled": -6.33, "lowest_empty": -4.59}, "HSE06-D3(BJ)": {"highest_filled": -6.57, "lowest_empty": -4.43}}, "dipole_e_Å": -1.68}, {"state": "the leaving gas", "is": "a molecule of SiH₃Cl", "lengths_Å": {"Si162–Cl159": 2.05}, "stiff_vibrations_per_cm": [2246, 2256, 2257], "bonded_neighbours_Å": {"Cl159": "Si162 2.05", "Si162": "H165 1.48, H163 1.48, H164 1.48, Cl159 2.05"}, "loewdin_charges_e": {"Cl159": -0.26, "Si162": 0.8, "mean of all atoms": 0.06}, "homo_lumo_gap_eV": {"r²SCAN+rVV10": 7.31, "HSE06-D3(BJ)": 7.88}}]}, "structures": {"about": "Positions in Å of the reacting groups and the atoms that hold them, with the vacuum along +z. The slab is periodic in its plane, so two bonded atoms may be printed a cell apart. The minima and saddles are r²SCAN+rVV10's.", "the path's start": "Sn11 8.57 7.96 15.66; Ge12 11.31 7.99 15.41; Ge23 8.11 5.95 14.05; Ge27 8.11 10.04 14.10; Cl159 6.09 7.91 16.13; P161 8.68 8.03 18.32; Si162 6.65 8.39 19.29; H163 6.06 9.62 18.74; H164 5.84 7.17 19.11; H165 7.02 8.56 20.72; Si166 9.94 9.78 19.03; H167 10.42 10.44 17.81; H168 9.04 10.65 19.82; H169 11.04 9.26 19.87; Si170 9.44 6.29 19.57; H171 10.45 5.53 18.81; H172 10.03 6.93 20.77; H173 8.26 5.49 19.95", "the saddle": "Sn11 8.77 7.98 15.71; Ge12 11.45 7.96 15.35; Ge23 8.06 5.97 14.14; Ge27 8.11 10.02 14.19; Cl159 5.94 10.04 16.54; P161 8.18 8.49 18.13; Si162 6.33 9.99 18.82; H163 5.79 11.37 18.87; H164 5.34 8.96 19.18; H165 7.27 10.05 19.99; Si166 10.08 9.33 19.02; H167 10.82 9.95 17.91; H168 9.65 10.34 20.02; H169 10.85 8.25 19.67; Si170 7.83 6.70 19.48; H171 9.02 5.82 19.48; H172 7.66 7.34 20.80; H173 6.59 6.02 19.06", "the path's end": "Sn11 8.74 7.92 15.75; Ge12 11.40 8.00 15.36; Ge23 8.10 5.96 14.11; Ge27 8.08 10.01 14.25; Cl159 5.98 10.05 17.08; P161 8.19 7.65 18.18; Si162 5.37 10.21 19.07; H163 3.91 10.08 19.14; H164 6.03 9.11 19.80; H165 5.83 11.53 19.56; Si166 9.35 9.50 18.81; H167 9.94 10.15 17.61; H168 8.40 10.43 19.45; H169 10.42 9.15 19.76; Si170 9.80 6.13 18.67; H171 10.32 5.61 17.39; H172 10.90 6.73 19.46; H173 9.19 5.03 19.45"}, "run_times": ["relaxations with the learned potential PET-MAD and D3(BJ) (160 atoms): 30 s on 8 vCPUs (AMD EPYC).", "search for the step's paths with the learned potential PET-MAD and D3(BJ) (173 atoms): 4,104 s on 16 vCPUs (AMD EPYC).", "r²SCAN+rVV10 relaxation in our DFT code, with the learned potential PET-MAD choosing the steps, 8 runs (160 to 173 atoms): 154 to 652 s each on 16 vCPUs (AMD EPYC, Intel Xeon).", "r²SCAN+rVV10 single point in our DFT code, with a search for lower electronic states, 11 runs (160 to 173 atoms): 398 to 780 s each on 16 vCPUs (AMD EPYC, AMD EPYC 9755, Intel Xeon).", "r²SCAN+rVV10 relaxation of a molecule in our DFT code, with the learned potential PET-MAD choosing the steps, 2 runs (5 to 13 atoms): 18 to 33 s each on 8 vCPUs (AMD EPYC).", "r²SCAN+rVV10 single point of a molecule in our DFT code, with a search for lower electronic states, 2 runs (5 to 13 atoms): 21 to 25 s each on 8 vCPUs (AMD EPYC).", "r²SCAN+rVV10 search for saddles and their ends in our DFT code, with the learned potential PET-MAD choosing the steps (173 atoms): 2,123 s on 16 vCPUs (AMD EPYC).", "search for the lowest product with the learned potential PET-MAD and D3(BJ) (173 atoms): 255 s on 16 vCPUs (Intel Xeon).", "rev-vdW-DF2 single point in our DFT code, with a search for lower electronic states, 2 runs (160 to 168 atoms): 225 to 284 s each on 16 vCPUs (AMD EPYC).", "RPBE single point in our DFT code, with a search for lower electronic states, 2 runs (160 to 168 atoms): 201 to 331 s each on 16 vCPUs (AMD EPYC, Intel Xeon).", "HSE06-D3(BJ) single point in our DFT code, with a search for lower electronic states, 2 runs (160 to 168 atoms): 49 to 53 s each on one H100.", "ωB97M-V single point in our DFT code, with a search for lower electronic states, 2 runs (160 to 168 atoms): 145 to 162 s each on one H100.", "rev-vdW-DF2 single point of a molecule in our DFT code, with a search for lower electronic states, 2 runs (5 to 13 atoms): 19 s each on 8 vCPUs (AMD EPYC).", "RPBE single point of a molecule in our DFT code, with a search for lower electronic states, 2 runs (5 to 13 atoms): 10 to 13 s each on 8 vCPUs (AMD EPYC).", "HSE06-D3(BJ) single point of a molecule in our DFT code, with a search for lower electronic states, 2 runs (5 to 13 atoms): 19 to 27 s each on 8 vCPUs (AMD EPYC).", "ωB97M-V single point of a molecule in our DFT code, with a search for lower electronic states, 2 runs (5 to 13 atoms): 57 to 120 s each on 8 vCPUs (AMD EPYC).", "rev-vdW-DF2 single points on 4 structures in our DFT code, with a search for lower electronic states (173 atoms): 1,002 s on 16 vCPUs (AMD EPYC).", "RPBE single points on 4 structures in our DFT code, with a search for lower electronic states (173 atoms): 1,671 s on 16 vCPUs (Intel Xeon).", "HSE06-D3(BJ) single points on 4 structures in our DFT code, with a search for lower electronic states (173 atoms): 183 s on one H100.", "ωB97M-V single points on 4 structures in our DFT code, with a search for lower electronic states (173 atoms): 591 s on one H100.", "r²SCAN+rVV10 force constants by finite differences in our DFT code, 5 runs (160 to 173 atoms): 1,408 to 6,033 s each on 16 vCPUs (Intel Xeon).", "r²SCAN+rVV10 force constants by finite differences in our DFT code, 2 runs (5 to 13 atoms): 90 to 356 s each on 8 vCPUs (AMD EPYC).", "single points of a molecule or a capped cluster in HSE06-D3(BJ), ωB97M-V, r²SCAN+rVV10, in a triple-zeta basis, in our DFT code, 7 runs (5 to 27 atoms): 5 to 60 s each on 8 vCPUs (AMD EPYC, Intel Xeon).", "CCSD(T) of a molecule or a capped cluster in a triple-zeta basis, with MP2 in a quadruple-zeta one, in our DFT code (14 atoms): 133 s on 16 vCPUs (Intel Xeon).", "CCSD(T) of a molecule or a capped cluster in a triple-zeta basis, with MP2 in a quadruple-zeta one, in our DFT code, 2 runs (5 to 13 atoms): 9 to 51 s each on 8 vCPUs (AMD EPYC, Intel Xeon).", "CCSD(T) of a molecule or a capped cluster in a triple-zeta basis, with MP2 in a quadruple-zeta one, in our DFT code, 4 runs (22 to 27 atoms): 175 to 790 s each on 32 vCPUs (AMD EPYC, Intel Xeon)."]}